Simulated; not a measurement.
{"material": "amorphous SiO₂/largely crystalline HfO₂ with an oxide layer of 50% La and 50% Mg", "family": "dipole layers between amorphous silica and largely crystalline hafnia", "design": {"dopant": "La", "codopant": "Mg", "share": 50}, "added_cations_1e14_per_cm2": {"La": 3.63, "Mg": 3.63}, "method": "Learned potentials made this structure. NEP89 quenched the two films, and PET-MAD relaxed them, and then, with every mass set to 25 u, melted the middle of the stack at 5000 K, held it at 3200 K for 4.5 ps, cooled it to 1400 K in 9 ps and then to 100 K, and relaxed it. r²SCAN in our DFT code at 500 eV (PAW, Γ point, dipole correction) then relaxed it for up to 12 steps, towards 0.12 eV/Å. Atoms tagged 0 stayed where the potentials put them, and those tagged 2 moved as one body. The undoped stacks' and crystalline oxides' values were calculated beforehand in our DFT code, with the same PAW files. A threshold shift is the vacuum step of a blank, which is the same stack with a layer of HfO₂, less this stack's.", "check_against_measurements": {"summary": "This method missed its check against measured shifts twice. At first, against the stack with no layer, only three of La, Al, Y, Mg and Sc had the right sign, where four were asked. The blank was brought in after that, and Ti, Ta, Sr and three lanthanides were tried, the last with Y standing in for them in the melt. Differences between layers were then 0.32 V off (root mean square), where 0.25 was allowed and predicting no change gives 0.44. Against the blank, ten of the 11 shifts were too negative, and two of the three measured as positive weren't reproduced. The most negative shift was about twice the largest reported for it, and for the four new elements with negative measured shifts, differences were no better than predicting none. So the check supports a large change's direction, and not its size. Most measured doses are unknown, and two values are inferred from abstracts. The other elements, and the gap, thickness and energy, are unchecked.", "properties": {"threshold shift": {"bar": "missed, with differences between layers 0.32 V off, where 0.25 was allowed and predicting no change gives 0.44, and two of three measured positive shifts not reproduced", "least_change_taken_as_resolved": "0.75 V"}}}, "limits": "There is no silicon channel, gate metal or fixed charge, and the layer was put at the interface by hand. The potentials have no explicit long-range electrostatics. PET-MAD's energies favour large dipoles more than r²SCAN's do, so it probably exaggerates differences between layers. The slab's free faces can set its gap. The melt's height is fixed by an assumed volume for each oxide, which the added thickness mostly repeats.", "zero_of_the_shifts": "The blank only adds HfO₂ to HfO₂, which should shift nothing, yet its vacuum step lies 0.26 ± 0.05 V from that of the stack with no layer, for an unknown cause. So the zero of these shifts is unsure by about that much, and those from the blank were mostly more negative than the measured ones.", "cells": 128, "threshold_shift_V": {"mean": -0.512, "standard_error": 0.077}, "added_thickness_angstrom": {"mean": 2.192, "standard_error": 0.021}, "slab_gap_r2SCAN_plus_HSE06_opening_eV": {"mean": 4.962, "standard_error": 0.048}, "energy_per_cation_from_crystalline_oxide_eV": {"mean": -0.258, "standard_error": 0.029}, "single_cells_shifts_V": [-0.61, -1.74, -0.72, -0.94, -1.56, 0.91, -1.19, -2.36, -0.27, -1.58, -0.07, 0.27, -0.48, -0.56, -0.73, -0.47, -0.88, -0.79, 0.88, 0.85, 0.82, 0.14, 0.09, -1.31, -0.73, -0.31, -1.13, -0.3, -1.41, 0.6, -2.7, -1.32, -0.31, -1.24, 0.29, -0.64, -0.54, -0.77, -0.92, -0.35, -0.17, 0.72, -0.41, -0.92, -0.44, -0.28, -0.47, 0.96, 0.0, -1.0, -1.79, -0.1, -0.19, 0.38, 1.95, -0.94, -0.61, -1.55, -0.34, -0.75, 0.14, -1.51, 1.09, 0.74, -1.42, 0.94, -0.69, -1.58, -0.86, -2.13, -0.91, 0.04, 0.73, 0.03, -0.09, -1.57, -0.32, -0.7, -3.16, 1.23, -0.85, 0.86, -0.1, -1.32, 0.44, -2.21, -0.26, -1.07, -0.41, -0.19, -0.36, -0.37, 0.14, 1.97, -0.21, 0.14, -0.28, -0.84, -0.63, -0.77, -0.67, -1.75, -0.04, -0.5, 0.81, -0.09, -0.63, -0.81, -1.41, -0.93, 0.02, -2.69, -0.96, -0.53, -1.41, -0.64, 0.0, -1.29, -0.49, -0.55, -1.46, -0.98, 0.35, -0.52, -0.97, -1.02, -0.19, 0.18], "report": "Means over 128 cells, each ± its standard error. Of its oxygens, 49% also bind Si and 57% Hf. Its depths have a standard deviation of 1.9 Å.\nMg: effective coordination number 4.2, with Mg–O bonds of 2.02 Å. Of its oxygens, 55% also bind Si and 52% Hf. Its depths have a standard deviation of 2.3 Å.\nAgainst the stack with no layer, Si–O–Si bridges change by −3.1 ± 0.2 a cell, and oxygens on just one Si by +6.3 ± 0.4. Against the blank, whose HfO₂ itself opens about two bridges, they change by −1.1 ± 0.2 and +2.2 ± 0.4.\nThickness added to the stack with no layer: +2.19 ± 0.02 Å. The melt was held 2.27 Å taller, by an assumed 31.2 Å³ for each added cation with its oxygen, so this thickness mostly repeats an input.\nGap of the whole slab: 4.96 ± 0.05 eV, against 5.09 in the blank. It is r²SCAN's mean of 3.90 eV, plus the 1.06 eV that HSE06 adds in 4 of the cells.\nIn r²SCAN the highest filled state lies 94% on O, with 30% in the two unmelted outer layers. In r²SCAN the lowest empty state lies 45% on O, 39% on Hf, 9% on La, 6% on Si, with 60% in the two unmelted outer layers. A state's shares are as our DFT code divides it among the atoms, and another division would give other shares.\nEnergy to take in a cation from La₂O₃ (space group 164, relaxed in r²SCAN in VASP) and MgO (space group 225, relaxed in r²SCAN in VASP): −0.26 ± 0.03 eV. It includes what the fast quench leaves in the glass.\nr²SCAN's root mean square force on the melted atoms was 0.19 eV/Å before it relaxed them. The largest force left in a cell has a median of 0.10 eV/Å, and is at most 2.43.", "run_times": ["melt and quench of 2 cells with the learned potential PET-MAD, 64 runs (162 atoms): 2,331 to 4,431 s each on 4 vCPUs (AMD EPYC, Intel Xeon).", "r²SCAN relaxation in our DFT code, 128 runs (162 atoms): 132 to 919 s each on 16 vCPUs (AMD EPYC, Intel Xeon).", "HSE06 single point in our DFT code, 4 runs (162 atoms): 407 to 680 s each on 16 vCPUs (AMD EPYC, Intel Xeon)."]}